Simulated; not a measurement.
{"formula": "Cs3VO(CO3)(O2)2", "space_group": "Cm", "property": "orbital make-up of the electronic states", "method": {"name": "r²SCAN, with Löwdin's projections of the states", "program": "our DFT code", "known_error": "In our tests on 61 crystals, our DFT code and VASP agreed within 0.05 eV on a centre and 1 point on a share nine times in ten, but another choice of orbitals often changes a share by 10 to 60% of itself, and typically moves a centre by 0.1 eV, or by 0.3 for an early metal's d and 0.7 for a metal's p."}, "notes": ["Our DFT code projects the states on free atoms' orbitals, made orthogonal by Löwdin's method, and our own script averages over energy, so counts and shares are approximate.", "A shell's centre is the mean energy of the middle 80% of its filled states, over all its element's atoms, and its marks are the means around their 10% and 90% points. Its count includes its share of the bonds, so a formally empty shell has one too.", "What a shell has below the lowest energy that is counted, as in the 2s bands of N, O and F, is left out, so its count can be short.", "Energies are from the valence-band top, and states are counted down to −12 eV, or −17 for Cs 5p. A shell may have gaps between its marks, so its centre is a mean and needn't be a level. Weight in a distant band can pull a mark far out, and the centre too.", "The shares of the highest filled and the lowest empty state are means over any states that are degenerate with them. Those within 0.3 eV can differ, since a flatter band nearby can outweigh that state.", "The rest of the states lies in shells that aren't named, such as most elements' outer s, or in no orbital, as between the atoms. Most metals' empty p shells aren't projected on, so their neighbours' counts and shares take in part of that weight.", "The empty d shell of Cs isn't projected on, so the other atoms' shares take in part of that weight.", "These states are calculated without spin–orbit coupling, which would split Cs 5p.", "The remaining notes are on the crystal's structure and ground state.", "In a chromate or an alkali metal's vanadate, the gap in r²SCAN can be too wide, as four were by 15 to 23% in our tests."], "structure": {"cell": {"a": 9.45, "b": 10.113, "c": 6.18, "beta": 123.3}, "sites": [["Cs", "2a", 0, 0, 0], ["Cs", "4b", 0.0321, 0.2808, 0.5468], ["V", "2a", 0.4038, 0, 0.9144], ["C", "2a", 0.7264, 0, 0.2418], ["O", "2a", 0.3001, 0, 0.6001], ["O", "2a", 0.634, 0, 0.3353], ["O", "2a", 0.6404, 0, 0.9857], ["O", "2a", 0.8855, 0, 0.3765], ["O", "4b", 0.2978, 0.127, -0.003], ["O", "4b", 0.4258, 0.1896, 0.9728]], "relaxed_in": "r²SCAN", "starting_structure": "a measured one from the Crystallography Open Database"}, "values": {"filled_shells": {"Cs 5p": {"electrons_per_atom": 5.9, "centre_eV": -7.27, "lower_mark_eV": -7.8, "upper_mark_eV": -5.9}, "V 3d": {"electrons_per_atom": 2.9, "centre_eV": -3.5, "lower_mark_eV": -6.0, "upper_mark_eV": -1.7}, "C 2p": {"electrons_per_atom": 1.4, "centre_eV": -6.24, "lower_mark_eV": -7.5, "upper_mark_eV": -5.2}, "O 2p": {"electrons_per_atom": 4.6, "centre_eV": -3.48, "lower_mark_eV": -6.7, "upper_mark_eV": -0.6}}, "shares_within_0.3_eV_of_the_valence_band_top_percent": {"O 2p": 98, "the rest": 2}, "shares_within_0.3_eV_of_the_conduction_band_bottom_percent": {"V 3d": 69, "O 2p": 26, "the rest": 5}, "shares_of_the_highest_filled_state_percent": {"O 2p": 98, "the rest": 2}, "shares_of_the_lowest_empty_state_percent": {"V 3d": 68, "O 2p": 23, "the rest": 9}}, "ground_state": {"method": "r²SCAN", "program": "our DFT code", "energy_above_hull_meV_per_atom": 48, "magnetic_order": "none"}, "notes_on_the_results": {"notes": ["The highest energy at which Cs 5p holds most of the states is −6.75 eV, and the next band begins 0.20 eV above that."]}, "run_times": {"this_property": ["Our DFT code, r²SCAN single point with density of states (13 atoms, 80 k-points, 891-point k-mesh for the density of states): 52 s on 16 vCPUs (AMD EPYC)."]}}